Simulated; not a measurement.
{"formula": "Bi2O2Te", "space_group": "I4/mmm", "property": "phonon-limited carrier mobility", "of": {"carriers": "electrons"}, "method": {"name": "An attempt at the Boltzmann equation with all phonons and electron–phonon matrix elements in PBEsol at the structure given", "program": "ABINIT 10.8.3"}, "notes": ["The remaining notes are on the crystal's structure and ground state.", "Without spin–orbit coupling, the gap in r²SCAN of a compound of Pb, Bi or Po can be far wider than the real one, as it is in PbTe and Bi₂Te₃.", "With spin–orbit coupling a gap in r²SCAN is usually too narrow, so it needn't be nearer the real one than the gap without."], "caution": "Some of these results are doubtful; see the notes after them.", "structure": {"cell": {"a": 3.989, "c": 12.79}, "sites": [["Bi", "4e", 0, 0, 0.3458], ["O", "4d", 0, 0.5, 0.25], ["Te", "2a", 0, 0, 0]], "relaxed_in": "r²SCAN", "starting_structure": "a calculated one from the Materials Project"}, "values": {"drift_mobility_300K_cm2_per_V_s": null}, "ground_state": {"method": "r²SCAN", "program": "our DFT code", "energy_above_hull_meV_per_atom": 0, "magnetic_order": "none"}, "notes_on_the_results": {"notes": ["No value is given, since we calculate the scattering in PBEsol, in which this crystal's valence and conduction bands overlap or lie under 0.1 eV apart, or else meet once spin–orbit coupling is added."], "on_the_method": {"known_error": "It leaves out defects, dopants, polarons and two-phonon scattering, and our tests, in which ten mobilities came out 0.7 to 3.2 times those measured, had no run that failed a check, as this one did."}}, "run_times": {"this_property": ["ABINIT, PBEsol search for band valleys with its ground state (5 atoms): 5.5 min on 32 vCPUs (Intel Xeon)."]}}